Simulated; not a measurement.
{"formula": "YNbO4", "space_group": "I4_1/a", "property": "point defect", "of": {"defect": "O vacancy"}, "method": {"name": "HSE06 supercell at one k-point, with the atoms held where r²SCAN left them after a search in PBEsol, and corrected for its size", "program": "VASP 6.6.1, with our DFT code for the band gap and the permittivities, and pydefect 0.10.1 for the correction", "known_error": "Seven anion vacancies' levels were 0.5 eV from measured ones on average."}, "notes": ["Charges from +2 to 0 were calculated, in a supercell of 60 atoms whose images lie 9.9 Å apart. There, at one mean-value k-point, away from Γ, VASP relaxed five defect structures with PBEsol, and then, with r²SCAN, the best at each charge that the defect held. A relaxation stops, often at its first step in the second functional, once it is predicted to gain under 4 meV more in the first or 8 meV in the second, and that gain is counted. One that runs out of steps may have up to 50 meV left. The size correction (after Kumagai and Oba) uses a static permittivity of 14 to 21 by axis.", "In such a compound of Nb, HSE06's gap may be too wide as well as too narrow, and the levels' depths err with it.", "The remaining notes are on the crystal's structure and ground state.", "A measured crystal that otherwise matches it is reported with a distortion to a lower symmetry, which the calculated one lacks.", "In a wide-gap oxide of Ti, V, Nb, Ta, Mo or W, the gap in r²SCAN is typically 0 to 15% below the measured edge of absorption, by our tests."], "caution": "Some of these results are doubtful; see the notes after them.", "structure": {"origin_choice": 2, "cell": {"a": 5.198, "c": 10.983}, "sites": [["Y", "4a", 0, 0.25, 0.125], ["Nb", "4b", 0, 0.25, 0.625], ["O", "16f", 0.1774, 0, 0.2853]], "relaxed_in": "r²SCAN", "starting_structure": "a calculated one from the Materials Project"}, "values": {"host_band_gap_eV": 5.46, "stable_charges": [2, 1, 0], "further_charges_may_be_stable": true, "transition_levels": [{"charges": "+2/+1", "above_valence_band_eV": 3.27, "below_conduction_band_eV": 2.19}, {"charges": "+1/0", "above_valence_band_eV": 4.06, "below_conduction_band_eV": 1.4}]}, "ground_state": {"method": "r²SCAN", "program": "our DFT code", "energy_above_hull_meV_per_atom": 0, "magnetic_order": "none"}, "notes_on_the_results": {"notes": ["VASP then ran HSE06 on three of the defect's structures and on the perfect cell, with the atoms held. Those are the states that were stable in r²SCAN or might become so, and the hybrid hasn't tested any other charge. The valence-band top is the perfect cell's highest level, moved by r²SCAN's step from its k-point to the true top, and the gap of 5.5 eV is HSE06's by our DFT code.", "As the Fermi level rises through the gap, the defect's charge goes from +2 to +1, then 0. (+2/+1) lies 3.27 eV above the valence-band top and 2.19 eV below the conduction-band bottom. (+1/0) lies 4.06 eV above the valence-band top and 1.40 eV below the conduction-band bottom. No negative state was found to be stable in the gap.", "Counting from the valence-band top, the study from r²SCAN's energies, in the same gap, has (+2/+1) at 3.24 eV; (+1/0) at 4.01 eV.", "At a charge of +2, its nearest Nb (at first 1.87 Å away) moves about 0.4 Å outwards. At a charge of +1, with one unpaired electron and 80% of the atoms' spin on one Nb, its nearest Nb (at first 1.87 Å away) moves by under 0.05 Å on average. At a charge of 0, its nearest Nb (at first 1.87 Å away) moves about 0.1 Å inwards.", "No run was made at a negative charge, since the search stops where PBEsol shows no level of the defect's own for more electrons, so such a state isn't ruled out.", "Another form of this crystal is 3 meV per atom lower, so this one may be unstable to a distortion that this supercell can't hold."]}, "run_times": {"this_property": ["Our DFT code, r²SCAN single point (12 atoms, 75 k-points): 5 s on 4 vCPUs (AMD EPYC).", "Our DFT code, HSE06 single point with band energies (12 atoms, 32 k-points, bands at 3 k-points): 29 s on 16 vCPUs (AMD EPYC).", "Our DFT code, r²SCAN single point with band energies (12 atoms, 128 k-points, bands at 4 k-points): 8 s on 4 vCPUs (AMD EPYC).", "Our DFT code, r²SCAN DFPT Γ-point phonons, permittivity and Born charges with their ground state (12 atoms, 75 k-points, further k-points of its own for the field's response): 14 s on 16 vCPUs (AMD EPYC).", "pydefect, finite-size charge corrections, 8 runs: 2 s each on 4 vCPUs (AMD EPYC), summing to 16 s.", "Its runs, timed or not, include those on the perfect crystal, and the semilocal search for the defect's structures."]}}